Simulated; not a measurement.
{"formula": "Ca2LaPd4Ga2", "space_group": "C2/m", "property": "electric field gradients and quadrupole couplings", "method": {"name": "r²SCAN", "program": "our DFT code", "known_error": "In our tests on 74 crystals, 83 quadrupole couplings of various elements lay typically 10% from the measured ones, and within 25% four times in five, though small ones can be far off."}, "notes": ["The gradients are for atoms at rest. Vzz is the tensor's principal value of largest size. A coupling is the size of eQVzz/h, for the isotope's tabulated quadrupole moment Q (Stone, IAEA, INDC(NDS)-0833, 2021). A site's number counts its element's sites in the structure's order."], "caution": "Some of these results are doubtful; see the notes after them.", "values": {"sites": {"Ca": {"Vzz_1e21_V_per_m2": -2.04, "asymmetry": 0.65, "isotope": "43Ca", "quadrupole_coupling_size_MHz": 2.01, "highest_NQR_line_MHz": 0.412}, "La": {"Vzz_1e21_V_per_m2": -13.2, "asymmetry": 0.35, "isotope": "139La", "quadrupole_coupling_size_MHz": 65.9, "highest_NQR_line_MHz": 13.9}, "Pd1": {"Vzz_1e21_V_per_m2": 11.5, "asymmetry": 0.87, "isotope": "105Pd", "quadrupole_coupling_size_MHz": 183, "highest_NQR_line_MHz": 49.5}, "Pd2": {"Vzz_1e21_V_per_m2": 10.8, "asymmetry": 0.33, "isotope": "105Pd", "quadrupole_coupling_size_MHz": 172, "highest_NQR_line_MHz": 50.7}, "Ga": {"Vzz_1e21_V_per_m2": 9.17, "asymmetry": 0.17, "Vzz_axis": "at 82° to its shortest bond (to Pd)", "isotope": "69Ga", "quadrupole_coupling_size_MHz": 37.9, "highest_NQR_line_MHz": 19.0}}}, "structure": {"cell": {"a": 10.373, "b": 4.3, "c": 8.669, "beta": 99.08}, "sites": [["Ca", "4i", 0.3763, 0, 0.6089], ["La", "2a", 0, 0, 0], ["Pd", "4i", 0.0897, 0, 0.6407], ["Pd", "4i", 0.282, 0, 0.9117], ["Ga", "4i", 0.32, 0, 0.2196]], "relaxed_in": "r²SCAN", "starting_structure": "a calculated one from the Open Quantum Materials Database"}, "ground_state": {"method": "r²SCAN", "program": "our DFT code", "energy_above_hull_meV_per_atom": 36, "magnetic_order": "none"}, "notes_on_the_results": {"notes": ["By Löwdin's projections, Ga's p orbital along the axis of Vzz holds 0.75 electrons, and the two across it 0.84 each on average. These counts move charge from anions to cations, so they compare only between sites with like neighbours, and to about 0.03 electron. In our tests an imbalance of under 0.2 electron followed the gradient poorly.", "The gradient at Pd1 and Pd2 is what is left of large parts that cancel. In our repeats of gradients over 0.3 × 10²¹ V/m² that passed our other checks, our DFT code's and VASP's sizes differed by over a quarter at 3 of 36 sites of Pd and 12 of 55 of Pt.", "At Ca, La, Pd1 and Pd2, a coarser mesh of k-points may change the gradient by up to a quarter, or by 0.04 × 10²¹ V/m² where it is small.", "Where the asymmetry is near 1, Vzz's sign and axis say little."]}, "run_times": {"this_property": ["Our DFT code, r²SCAN single point with electric field gradients, 2 runs (9 atoms): 25 s (1,080 k-points) and 38 s (2,240 k-points) on 16 vCPUs (AMD EPYC).", "Our DFT code, r²SCAN single point (9 atoms, 480 k-points): 16 s on 16 vCPUs (AMD EPYC).", "Together these used 21 vCPU-minutes."]}}